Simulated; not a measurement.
{"formula": "Ca2GdTaO6", "space_group": "Pc", "property": "Mössbauer parameters", "of": {"nucleus": "155Gd"}, "method": {"name": "r²SCAN", "program": "dft", "known_error": "In our tests its isomer shifts missed 17 measured ones by 0.02 mm/s on average, of a range of 0.7."}, "notes": ["The parameters are for atoms at rest. Velocities are for the γ ray of 86.5 keV. The coupling is eQVzz, for the ground level's tabulated quadrupole moment Q of +1270 mb (Stone, IAEA, INDC(NDS)-0833, 2021).", "The isomer shift is against a source in SmPd₃, from the density at the nucleus by a straight line that is fitted to the measured shifts of 17 sites. Thirteen of those sites are in closely related silicides, and none is in an oxide. In our tests on three metals, Vzz was 0.4 to 1.6 times the measured one.", "Spin–orbit coupling is left out, which can move the gradients at and beside Gd and Ta. In our tests it moved some heavy elements' by next to nothing, and Bi's in Bi₂Se₃ by over half.", "The gradients are those of the magnetic state, whose order, uneven filling of the orbitals or slight distortion can give a site a gradient or an asymmetry that the structure's symmetry forbids.", "Where the asymmetry is near 1, the signs and Vzz's axis say little.", "The remaining notes are on the crystal's structure and ground state.", "In a wide-gap oxide of Ti, V, Nb, Ta, Mo or W, the gap in r²SCAN is typically 0 to 15% below the measured edge of absorption, by our tests.", "r²SCAN can choose the wrong magnetic order, or give one to a crystal that really has none."], "caution": "The crystal's structure or ground state is in some doubt; see the notes after the results.", "values": {"sites": {"Gd": {"isomer_shift_mm_per_s": 0.54, "quadrupole_coupling_mm_per_s": -8.14, "Vzz_1e21_V_per_m2": -18.5, "asymmetry": 0.96, "Vzz_axis": "towards a neighbouring O"}}}, "structure": {"cell": {"a": 5.559, "b": 5.859, "c": 9.767, "beta": 124.21}, "sites": [["Ca", "2a", 0, 0.1966, 0], ["Ca", "2a", 0.2297, 0.245, 0.7458], ["Gd", "2a", 0.454, 0.3129, 0.4878], ["Ta", "2a", 0.7305, 0.246, 0.2459], ["O", "2a", 0.0863, 0.0756, 0.3067], ["O", "2a", 0.3915, 0.4276, 0.1957], ["O", "2a", 0.4989, 0.0436, 0.6716], ["O", "2a", 0.6214, 0.3119, 0.0183], ["O", "2a", 0.8259, 0.188, 0.4751], ["O", "2a", 0.9886, 0.477, 0.8251]], "relaxed_in": "r²SCAN", "starting_structure": "a guess, made by putting other elements into another crystal's structure, and relaxing or resizing it with learned potentials"}, "ground_state": {"method": "r²SCAN", "program": "dft", "energy_above_hull_meV_per_atom": 4, "magnetic_order": "ferromagnetic", "kind_of_order_is_decided_in_this_method": false}, "notes_on_the_results": {"notes": ["No hyperfine field is given, since in our tests at Eu and Gd its contact part was 3 to 8 times the whole measured field.", "The remaining notes are on the crystal's structure and ground state.", "Learned potentials relaxed some other structures of this formula and put them higher, and DFT didn't calculate them, so one may still be lower.", "The magnetic order is undecided, since the lowest states are too close to rank with confidence.", "The gap depends on the order: in r²SCAN and on the same k-points, another state, with opposed spins and no net moment, has a gap that is 0.11 eV wider."]}, "run_times": {"this_property": ["r²SCAN single point with electric field gradients (20 atoms, 150 k-points, spin-polarised): 87 s on 16 vCPUs (Intel Xeon)."]}}